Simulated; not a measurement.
{"formula": "Nb6PtAl", "space_group": "Pm-3", "property": "a calculation that gave no result", "of": {"calculation": "the spins' linear response", "settings": {"transition": "Curie", "functional": "r2SCAN"}}, "method": {"name": "the spins' linear response, for the crystal as relaxed in r²SCAN", "program": "dft"}, "caution": "The crystal's structure or ground state is in some doubt; see the notes after the results.", "structure": {"cell": {"a": 5.175}, "sites": [["Nb", "6f", 0.2478, 0, 0.5], ["Pt", "1a", 0, 0, 0], ["Al", "1b", 0.5, 0.5, 0.5]], "relaxed_in": "r²SCAN", "starting_structure": "a calculated one, made by putting other elements into a structure from the Materials Project or the Crystallography Open Database and relaxing it with the learned potential PET-OMat"}, "ground_state": {"method": "r²SCAN", "program": "dft", "energy_above_hull_meV_per_atom": 16, "magnetic_order": "ferromagnetic", "kind_of_order_is_decided_in_this_method": false}, "notes_on_the_results": {"notes": ["The calculation in r²SCAN gave no ordering temperature. In this calculation the moments die, so there is nothing to couple.", "The remaining notes are on the crystal's structure and ground state.", "The magnetic order is undecided, since the lowest states are too close to rank with confidence. DFT often gives a metal weak moments that the real one lacks, so this one's may not be real.", "The moments vanish in a run with spin–orbit coupling, so the magnetic order that is given may exist only without it."]}, "run_times": {"this_calculation": ["r²SCAN single point (8 atoms, 108 k-points, spin-polarised, light settings): 9 s on 4 vCPUs (AMD EPYC)."]}}